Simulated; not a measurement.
{"material": "Ti₂Ga on CdZnTe₂(001)", "family": "metallic compounds on III–V and II–VI semiconductors", "design": {"semiconductor": "CdZnTe2", "face": "(001)", "contact": "Ti2Ga"}, "name": "Ti₂Ga on CdZnTe₂(001)", "semiconductor": "CdZnTe2", "semiconductor_face": "(001)", "contact": "Ti2Ga", "contact_structure": "relaxed from COD 1522382", "contact_space_group": "P6_3/mmc", "spin": "none, so any magnetic order is left out", "terminating_element": null, "segregated_element": null, "method": "Periodic cells of alternating semiconductor and contact, each with two interfaces and its own orientation of the contact, which takes the strain. The learned potential PET-MAD chose each cell's endings and arrangement. Our DFT code then relaxed all but the semiconductor's middle in r²SCAN (PAW, 480 eV). A barrier joins r²SCAN's Fermi level to the bulk's HSE06 band edges through the electrostatic potential in that middle, with spin–orbit coupling in the valence edge. It and the interface energy are means of the cell's two interfaces. The interface energy is against the bulk semiconductor and the strained contact, whose strain energy is the learned potential's, at the chemical potentials given, and against the pure element for any added atoms. A relaxation has settled once its forces are under 0.12 eV/Å and the next step promises under 0.03 eV, or once they are under 0.35 eV/Å and two steps have gained under 0.03 eV.", "check_against_measurements": {"summary": "This method failed its comparison with measurements on such contacts. Against 47 published barriers of cleanly laid contacts on III–V crystals, nearly all pure metals and two on an antimony-covered face, it was 0.30 eV off (root mean square), and 0.19 eV too low on average. The difference between two contacts on one crystal was 0.22 eV off, which is worse than the 0.17 eV of predicting none, though the difference between two semiconductors under one metal did beat that. These compounds, the ordered alloys and interface energies are unchecked. So these values are this method's, and aren't known to be a real contact's.", "properties": {}}, "notes": ["every interface is clean and at 0 K; the search lets the outer 3 to 4 Å of each crystal mix, which for a reactive metal can take up most or all of the contact, as that may be only 11 Å thick", "the search is short and can miss the lowest arrangement, and the barriers have no image lowering or band bending", "the k-mesh is shifted to leave out the zone's centre, so states at a band's very edge aren't sampled; a negative barrier means that the Fermi level lies in the band, and its size is rough", "VASP supplied the band edges' small steps from the k-mesh to the true extrema, and the spin–orbit shift", "CdZnTe₂ is an ordered crystal, which stands for the alloy with equal parts", "a parent compound's calculated gap is 0.2 to 0.4 eV too narrow, so this crystal's is probably narrower than the real alloy's", "the comparison with measurements above has no II–VI crystal; in a separate one, electron barriers on ZnS, ZnTe and CdTe were nearly 0.4 eV too low"], "caution": "Some of these results are doubtful; see the notes after them.", "electron_barrier_eV": 0.69, "hole_barrier_eV": 0.79, "hse06_band_gap_eV": 1.48, "interface_energy_J_per_m2": 0.28, "values_are": "means over the cells", "cells_without_a_result": 0, "barrier_standard_error_eV": 0.3, "barrier_standard_error_is": "from these cells' scatter", "chemical_potentials_against_the_elements_eV": {"Cd": -0.74, "Zn": -0.74, "Te": -0.37, "Ti": -0.35, "Ga": -0.69}, "cells": [{"contact_face": "(10-11)", "contact_strains_percent": [-0.1, -0.8], "area_angstrom2": 119.8, "formula": "Cd24Ga32Te56Ti78Zn24", "electron_barrier_eV": 0.39, "hole_barrier_eV": 1.08, "interface_energy_J_per_m2": 0.45, "rough_electron_barriers_at_the_semiconductors_upper_and_lower_faces_from_the_field_in_its_middle_eV": [0.29, 0.5], "k_mesh": [4, 2, 1], "largest_force_eV_per_angstrom": 0.094, "relaxation_settled": true, "thickest_mixed_layer_angstrom": 0.5, "contact_atoms": 110, "contact_atoms_over_3.6_angstrom_from_the_semiconductors": 73, "structure_from_the_learned_potential": {"lattice_angstrom": [[8.936, 0.0, 0.0], [0.0, 13.403, 0.0], [2.189, -6.624, 41.923]], "species": ["Ti", "Ti", "Ti", "Ti", "Ga", "Ga", "Ga", "Ga", "Ti", "Ti", "Ti", "Ti", "Ga", "Ga", "Ga", "Ga", "Ti", "Ti", "Ti", "Ti", "Ti", "Ti", "Ti", "Ti", "Ti", "Ti", "Ti", "Ti", "Te", "Ti", "Te", "Te", "Cd", "Te", "Te", "Te", "Te", "Cd", "Cd", "Cd", "Cd", "Cd", "Te", "Te", "Te", "Te", "Te", "Te", "Zn", "Zn", "Zn", "Zn", "Zn", "Zn", "Te", "Te", "Te", "Te", "Te", "Te", "Cd", "Cd", "Cd", "Cd", "Cd", "Cd", "Te", "Te", "Te", "Te", "Te", "Te", "Zn", "Zn", "Zn", "Zn", "Zn", "Zn", "Te", "Te", "Te", "Te", "Te", "Te", "Cd", "Cd", "Cd", "Cd", "Cd", "Cd", "Te", "Te", "Te", "Te", "Te", "Te", "Zn", "Zn", "Zn", "Zn", "Zn", "Zn", "Te", "Te", "Te", "Te", "Te", "Te", "Cd", "Cd", "Cd", "Cd", "Cd", "Cd", "Te", "Te", "Te", "Te", "Te", "Te", "Zn", "Zn", "Zn", "Zn", "Zn", "Te", "Te", "Zn", "Te", "Te", "Ti", "Te", "Te", "Te", "Ti", "Ti", "Ti", "Ti", "Ti", "Ti", "Ti", "Ti", "Ti", "Ti", "Ti", "Ti", "Ga", "Ga", "Ga", "Ga", "Ti", "Ti", "Ti", "Ti", "Ga", "Ga", "Ga", "Ga", "Ti", "Ti", "Ti", "Ti", "Ti", "Ti", "Ti", "Ti", "Ti", "Ti", "Ti", "Ti", "Ga", "Ga", "Ga", "Ga", "Ti", "Ti", "Ti", "Ti", "Ga", "Ga", "Ga", "Ga", "Ti", "Ti", "Ti", "Ti", "Ti", "Ti", "Ti", "Ti", "Ti", "Ti", "Ti", "Ti", "Ga", "Ga", "Ga", "Ga", "Ti", "Ti", "Ti", "Ti", "Ga", "Ga", "Ga", "Ga", "Ti", "Ti", "Ti", "Ti", "Ti", "Ti", "Ti", "Ti"], "cartesian_positions_angstrom": [[0.045, 4.217, -18.376], [4.525, 4.176, -18.322], [2.269, 10.884, -18.294], [6.788, 10.896, -18.285], [6.756, 4.971, -17.23], [2.284, 4.944, -17.236], [4.531, 11.539, -17.182], [0.064, 11.638, -17.11], [0.05, 6.814, -17.018], [2.279, 0.074, -16.984], [6.787, 0.083, -16.923], [4.516, 6.785, -16.913], [0.059, 2.08, -16.896], [6.767, 8.675, -16.847], [2.293, 8.672, -16.84], [4.522, 2.013, -16.711], [6.811, 2.748, -15.653], [2.233, 2.705, -15.628], [4.554, 9.294, -15.528], [4.512, 4.564, -15.43], [0.047, 4.582, -15.438], [0.043, 9.181, -15.414], [6.75, 11.24, -15.344], [2.32, 11.21, -15.341], [4.506, 13.208, -15.241], [2.114, 6.601, -15.221], [6.881, 6.634, -15.198], [0.107, 0.188, -15.206], [6.698, 0.613, -13.87], [4.537, 2.455, -13.806], [2.399, 0.594, -13.749], [0.072, 11.404, -13.646], [4.48, 6.838, -13.583], [2.284, 8.842, -13.548], [2.265, 4.418, -13.437], [6.75, 4.428, -13.425], [6.782, 8.799, -13.406], [4.673, 11.179, -13.124], [6.97, 6.704, -11.231], [2.206, 2.455, -11.1], [1.697, 12.777, -11.04], [1.723, 9.517, -10.821], [4.818, 2.255, -10.438], [4.362, 6.65, -10.419], [4.232, 11.122, -10.315], [8.613, 2.276, -10.205], [0.465, 6.744, -10.096], [8.468, 11.12, -9.94], [4.573, 4.432, -8.836], [4.439, 0.11, -8.843], [4.477, 8.816, -8.829], [0.091, 4.412, -8.647], [8.861, 0.116, -8.611], [8.899, 8.848, -8.485], [6.586, -0.0, -7.241], [6.738, 4.497, -7.264], [6.598, 8.912, -7.226], [2.237, 13.421, -7.294], [2.365, 4.445, -7.273], [2.301, 8.94, -7.22], [6.702, 11.169, -5.514], [6.702, 2.234, -5.514], [6.702, 6.702, -5.514], [2.234, 11.169, -5.514], [2.234, 2.234, -5.514], [2.234, 6.702, -5.514], [0.0, 11.169, -3.791], [8.936, 2.234, -3.791], [0.0, 6.702, -3.791], [4.468, 11.169, -3.791], [4.468, 2.234, -3.791], [4.468, 6.702, -3.791], [0.0, 0.0, -2.326], [8.936, 4.468, -2.326], [8.936, 8.936, -2.326], [4.468, 13.403, -2.326], [4.468, 4.468, -2.326], [4.468, 8.936, -2.326], [6.702, 0.0, -0.862], [6.702, 4.468, -0.862], [6.702, 8.936, -0.862], [2.234, 13.403, -0.862], [2.234, 4.468, -0.862], [2.234, 8.936, -0.862], [6.702, 11.169, 0.862], [6.702, 2.234, 0.862], [6.702, 6.702, 0.862], [2.234, 11.169, 0.862], [2.234, 2.234, 0.862], [2.234, 6.702, 0.862], [0.0, 11.169, 2.586], [8.936, 2.234, 2.586], [0.0, 6.702, 2.586], [4.468, 11.169, 2.586], [4.468, 2.234, 2.586], [4.468, 6.702, 2.586], [0.0, 0.0, 4.05], [8.936, 4.468, 4.05], [8.936, 8.936, 4.05], [4.468, 13.403, 4.05], [4.468, 4.468, 4.05], [4.468, 8.936, 4.05], [6.702, 0.0, 5.514], [6.702, 4.468, 5.514], [6.702, 8.936, 5.514], [2.234, 13.403, 5.514], [2.234, 4.468, 5.514], [2.234, 8.936, 5.514], [6.648, 11.18, 7.232], [6.811, 2.225, 7.197], [6.791, 6.721, 7.243], [2.304, 11.18, 7.234], [2.138, 2.226, 7.195], [2.161, 6.721, 7.241], [4.472, 1.945, 8.796], [8.943, 6.629, 8.995], [8.941, 11.336, 8.928], [4.472, 6.579, 8.93], [4.475, 10.907, 9.042], [0.007, 2.327, 9.05], [0.01, 8.98, 9.993], [4.475, 4.21, 9.985], [4.477, 13.22, 10.206], [0.013, 0.085, 10.48], [4.48, 7.187, 11.545], [2.254, 9.195, 11.784], [6.698, 9.194, 11.784], [0.011, 2.441, 11.82], [2.593, 4.238, 11.895], [6.35, 4.241, 11.892], [4.478, 11.136, 12.119], [2.319, 13.096, 12.194], [6.636, 13.09, 12.194], [0.007, 6.447, 12.584], [6.438, 6.745, 13.461], [2.512, 6.746, 13.463], [0.008, 0.285, 13.525], [4.478, 0.286, 13.702], [0.012, 8.968, 13.758], [4.477, 8.92, 13.781], [6.708, 2.206, 13.838], [2.25, 2.205, 13.838], [4.477, 4.147, 14.015], [2.216, 10.863, 13.969], [6.738, 10.862, 13.969], [0.011, 4.066, 14.036], [4.478, 11.492, 15.109], [0.01, 11.548, 15.144], [6.712, 4.833, 15.279], [2.244, 4.833, 15.28], [0.011, 6.711, 15.409], [6.732, 0.017, 15.364], [2.224, 0.017, 15.363], [4.478, 6.679, 15.432], [6.719, 8.517, 15.527], [2.239, 8.519, 15.527], [0.01, 1.864, 15.617], [4.48, 1.939, 15.632], [0.009, 9.323, 16.655], [4.479, 9.322, 16.684], [6.729, 2.624, 16.731], [2.228, 2.624, 16.728], [6.699, 11.195, 16.93], [2.254, 11.195, 16.93], [0.01, 4.522, 16.997], [4.478, 4.498, 17.047], [4.478, 13.096, 17.194], [0.008, 13.09, 17.235], [6.707, 6.4, 17.301], [2.25, 6.403, 17.299], [6.706, 0.426, 18.31], [2.251, 0.426, 18.306], [0.01, 7.142, 18.32], [4.481, 7.145, 18.34], [0.008, 2.3, 18.575], [4.48, 2.303, 18.578], [2.244, 8.997, 18.541], [6.711, 8.998, 18.547], [4.479, 10.863, 18.787], [0.01, 10.849, 18.787], [6.717, 4.162, 18.857], [2.244, 4.166, 18.85], [6.714, 11.604, 19.882], [2.24, 11.606, 19.876], [0.012, 4.926, 19.92], [4.479, 4.922, 19.924], [0.007, 0.083, 20.145], [4.478, 0.084, 20.137], [2.243, 6.795, 20.181], [6.714, 6.793, 20.195], [6.717, 1.953, 20.435], [2.241, 1.966, 20.419], [0.009, 8.664, 20.421], [4.479, 8.674, 20.423], [0.012, 2.728, 21.507], [4.48, 2.717, 21.503], [2.244, 9.409, 21.486], [6.715, 9.406, 21.505], [2.248, 4.58, 21.782], [6.713, 4.572, 21.792], [4.483, 11.279, 21.731], [0.002, 11.279, 21.731], [6.711, 13.139, 21.989], [2.246, 13.162, 21.964], [0.003, 6.455, 22.028], [4.493, 6.458, 22.023], [0.007, 0.48, 23.042], [4.48, 0.474, 23.052], [2.245, 7.163, 23.098], [6.717, 7.163, 23.16], [2.246, 2.382, 23.356], [6.712, 2.366, 23.366], [4.506, 9.09, 23.328], [-0.019, 9.087, 23.336]]}, "structure_relaxed_in_r2scan": {"lattice_angstrom": [[8.936, 0.0, 0.0], [0.0, 13.403, 0.0], [2.18, -6.684, 41.924]], "species": ["Ti", "Ti", "Ti", "Ti", "Ga", "Ga", "Ga", "Ga", "Ti", "Ti", "Ti", "Ti", "Ga", "Ga", "Ga", "Ga", "Ti", "Ti", "Ti", "Ti", "Ti", "Ti", "Ti", "Ti", "Ti", "Ti", "Ti", "Ti", "Te", "Ti", "Te", "Te", "Cd", "Te", "Te", "Te", "Te", "Cd", "Cd", "Cd", "Cd", "Cd", "Te", "Te", "Te", "Te", "Te", "Te", "Zn", "Zn", "Zn", "Zn", "Zn", "Zn", "Te", "Te", "Te", "Te", "Te", "Te", "Cd", "Cd", "Cd", "Cd", "Cd", "Cd", "Te", "Te", "Te", "Te", "Te", "Te", "Zn", "Zn", "Zn", "Zn", "Zn", "Zn", "Te", "Te", "Te", "Te", "Te", "Te", "Cd", "Cd", "Cd", "Cd", "Cd", "Cd", "Te", "Te", "Te", "Te", "Te", "Te", "Zn", "Zn", "Zn", "Zn", "Zn", "Zn", "Te", "Te", "Te", "Te", "Te", "Te", "Cd", "Cd", "Cd", "Cd", "Cd", "Cd", "Te", "Te", "Te", "Te", "Te", "Te", "Zn", "Zn", "Zn", "Zn", "Zn", "Te", "Te", "Zn", "Te", "Te", "Ti", "Te", "Te", "Te", "Ti", "Ti", "Ti", "Ti", "Ti", "Ti", "Ti", "Ti", "Ti", "Ti", "Ti", "Ti", "Ga", "Ga", "Ga", "Ga", "Ti", "Ti", "Ti", "Ti", "Ga", "Ga", "Ga", "Ga", "Ti", "Ti", "Ti", "Ti", "Ti", "Ti", "Ti", "Ti", "Ti", "Ti", "Ti", "Ti", "Ga", "Ga", "Ga", "Ga", "Ti", "Ti", "Ti", "Ti", "Ga", "Ga", "Ga", "Ga", "Ti", "Ti", "Ti", "Ti", "Ti", "Ti", "Ti", "Ti", "Ti", "Ti", "Ti", "Ti", "Ga", "Ga", "Ga", "Ga", "Ti", "Ti", "Ti", "Ti", "Ga", "Ga", "Ga", "Ga", "Ti", "Ti", "Ti", "Ti", "Ti", "Ti", "Ti", "Ti"], "cartesian_positions_angstrom": [[0.056, 4.256, -18.371], [4.528, 4.208, -18.332], [2.268, 10.918, -18.301], [6.795, 10.922, -18.296], [6.758, 4.989, -17.244], [2.292, 4.977, -17.249], [4.529, 11.569, -17.208], [0.07, 11.668, -17.128], [0.056, 6.834, -17.03], [2.285, 0.076, -16.973], [6.8, 0.103, -16.948], [4.525, 6.81, -16.974], [0.06, 2.1, -16.872], [6.756, 8.694, -16.855], [2.309, 8.694, -16.831], [4.54, 2.021, -16.74], [6.794, 2.766, -15.647], [2.27, 2.738, -15.67], [4.56, 9.258, -15.487], [4.516, 4.59, -15.454], [0.051, 4.586, -15.451], [0.04, 9.118, -15.419], [6.711, 11.237, -15.372], [2.367, 11.253, -15.36], [4.564, 13.214, -15.234], [2.102, 6.612, -15.207], [6.891, 6.651, -15.207], [0.073, 0.2, -15.184], [6.711, 0.645, -13.81], [4.541, 2.434, -13.836], [2.384, 0.572, -13.89], [0.054, 11.355, -13.718], [4.479, 6.806, -13.634], [2.325, 8.853, -13.531], [2.222, 4.398, -13.449], [6.791, 4.435, -13.42], [6.749, 8.783, -13.376], [4.706, 11.196, -13.104], [6.926, 6.694, -11.254], [2.147, 2.356, -11.121], [1.788, 12.847, -11.018], [1.821, 9.645, -10.822], [4.795, 2.245, -10.435], [4.316, 6.626, -10.367], [4.368, 11.076, -10.263], [8.551, 2.323, -10.157], [0.427, 6.744, -10.096], [8.48, 11.092, -9.94], [4.554, 4.414, -8.831], [4.421, 0.088, -8.858], [4.494, 8.778, -8.807], [0.071, 4.448, -8.643], [8.845, 0.1, -8.65], [8.864, 8.85, -8.509], [6.582, 0.003, -7.226], [6.718, 4.489, -7.236], [6.596, 8.902, -7.18], [2.224, 13.418, -7.285], [2.346, 4.445, -7.249], [2.284, 8.936, -7.216], [6.702, 11.169, -5.514], [6.702, 2.234, -5.514], [6.702, 6.702, -5.514], [2.234, 11.169, -5.514], [2.234, 2.234, -5.514], [2.234, 6.702, -5.514], [0.0, 11.169, -3.791], [8.936, 2.234, -3.791], [0.0, 6.702, -3.791], [4.468, 11.169, -3.791], [4.468, 2.234, -3.791], [4.468, 6.702, -3.791], [0.0, 0.0, -2.326], [8.936, 4.468, -2.326], [8.936, 8.936, -2.326], [4.468, 13.403, -2.326], [4.468, 4.468, -2.326], [4.468, 8.936, -2.326], [6.702, 0.0, -0.862], [6.702, 4.468, -0.862], [6.702, 8.936, -0.862], [2.234, 13.403, -0.862], [2.234, 4.468, -0.862], [2.234, 8.936, -0.862], [6.702, 11.169, 0.862], [6.702, 2.234, 0.862], [6.702, 6.702, 0.862], [2.234, 11.169, 0.862], [2.234, 2.234, 0.862], [2.234, 6.702, 0.862], [0.0, 11.169, 2.586], [8.936, 2.234, 2.586], [0.0, 6.702, 2.586], [4.468, 11.169, 2.586], [4.468, 2.234, 2.586], [4.468, 6.702, 2.586], [0.0, 0.0, 4.05], [8.936, 4.468, 4.05], [8.936, 8.936, 4.05], [4.468, 13.403, 4.05], [4.468, 4.468, 4.05], [4.468, 8.936, 4.05], [6.702, 0.0, 5.514], [6.702, 4.468, 5.514], [6.702, 8.936, 5.514], [2.234, 13.403, 5.514], [2.234, 4.468, 5.514], [2.234, 8.936, 5.514], [6.646, 11.183, 7.255], [6.827, 2.226, 7.212], [6.786, 6.722, 7.263], [2.3, 11.183, 7.256], [2.116, 2.226, 7.213], [2.158, 6.722, 7.264], [4.471, 1.936, 8.748], [8.94, 6.62, 9.012], [8.94, 11.326, 8.944], [4.472, 6.585, 8.961], [4.473, 10.922, 9.04], [0.004, 2.332, 9.076], [0.008, 8.973, 10.042], [4.474, 4.183, 9.977], [4.474, 13.24, 10.242], [0.008, 0.085, 10.493], [4.475, 7.174, 11.579], [2.262, 9.237, 11.795], [6.686, 9.236, 11.797], [0.008, 2.431, 11.863], [2.586, 4.195, 11.877], [6.361, 4.197, 11.877], [4.476, 11.083, 12.114], [2.338, 13.16, 12.128], [6.614, 13.161, 12.13], [0.007, 6.481, 12.579], [6.434, 6.715, 13.464], [2.516, 6.714, 13.465], [0.009, 0.226, 13.5], [4.475, 0.277, 13.684], [0.01, 9.017, 13.772], [4.473, 8.927, 13.755], [6.728, 2.202, 13.845], [2.224, 2.201, 13.846], [4.474, 4.22, 13.984], [2.184, 10.955, 13.953], [6.768, 10.955, 13.953], [0.01, 4.107, 14.016], [4.477, 11.498, 15.1], [0.008, 11.564, 15.174], [6.71, 4.825, 15.292], [2.244, 4.825, 15.293], [0.01, 6.706, 15.413], [6.724, 0.05, 15.373], [2.23, 0.049, 15.376], [4.476, 6.726, 15.412], [6.703, 8.547, 15.514], [2.25, 8.546, 15.513], [0.009, 1.876, 15.607], [4.477, 1.962, 15.6], [0.009, 9.315, 16.636], [4.477, 9.332, 16.695], [6.725, 2.613, 16.747], [2.229, 2.614, 16.747], [6.697, 11.214, 16.949], [2.256, 11.215, 16.944], [0.008, 4.527, 16.999], [4.478, 4.523, 17.046], [4.478, 13.094, 17.188], [0.008, 13.093, 17.25], [6.71, 6.411, 17.276], [2.244, 6.411, 17.275], [6.696, 0.425, 18.314], [2.256, 0.424, 18.31], [0.009, 7.146, 18.311], [4.477, 7.143, 18.33], [0.011, 2.297, 18.575], [4.474, 2.308, 18.569], [2.246, 9.009, 18.53], [6.708, 9.011, 18.534], [4.478, 10.857, 18.808], [0.008, 10.837, 18.788], [6.714, 4.158, 18.857], [2.24, 4.16, 18.853], [6.718, 11.616, 19.876], [2.236, 11.619, 19.872], [0.011, 4.937, 19.91], [4.475, 4.934, 19.917], [0.004, 0.077, 20.134], [4.478, 0.082, 20.131], [2.238, 6.802, 20.169], [6.718, 6.791, 20.178], [6.713, 1.946, 20.432], [2.242, 1.951, 20.42], [0.012, 8.646, 20.417], [4.478, 8.651, 20.424], [0.01, 2.721, 21.494], [4.476, 2.716, 21.49], [2.242, 9.413, 21.478], [6.715, 9.399, 21.487], [2.244, 4.565, 21.789], [6.713, 4.552, 21.795], [4.482, 11.263, 21.738], [0.004, 11.262, 21.738], [6.706, 13.126, 21.989], [2.243, 13.144, 21.968], [0.005, 6.436, 22.027], [4.487, 6.438, 22.026], [0.006, 0.47, 23.04], [4.474, 0.471, 23.047], [2.246, 7.176, 23.081], [6.715, 7.151, 23.136], [2.247, 2.362, 23.363], [6.706, 2.33, 23.34], [4.505, 9.057, 23.321], [-0.013, 9.062, 23.322]]}}, {"contact_face": "(10-11)", "contact_strains_percent": [5.3, 4.6], "area_angstrom2": 99.8, "formula": "Cd19Ga24Te47Ti57Zn19", "electron_barrier_eV": 0.99, "hole_barrier_eV": 0.49, "interface_energy_J_per_m2": 0.11, "rough_electron_barriers_at_the_semiconductors_upper_and_lower_faces_from_the_field_in_its_middle_eV": [1.25, 0.72], "k_mesh": [4, 4, 1], "largest_force_eV_per_angstrom": 0.045, "relaxation_settled": true, "thickest_mixed_layer_angstrom": 0.0, "contact_atoms": 81, "contact_atoms_over_3.6_angstrom_from_the_semiconductors": 54, "structure_from_the_learned_potential": {"lattice_angstrom": [[4.468, 8.936, 0.0], [-8.936, 4.468, 0.0], [5.4, 0.831, 41.883]], "species": ["Ti", "Ti", "Ti", "Ga", "Ga", "Ga", "Ti", "Ti", "Ti", "Ga", "Ga", "Ga", "Ti", "Ti", "Ti", "Ti", "Ti", "Ti", "Ti", "Ti", "Ti", "Te", "Te", "Te", "Te", "Te", "Te", "Cd", "Cd", "Cd", "Cd", "Te", "Te", "Te", "Te", "Te", "Zn", "Zn", "Zn", "Zn", "Zn", "Te", "Te", "Te", "Te", "Te", "Cd", "Cd", "Cd", "Cd", "Cd", "Te", "Te", "Te", "Te", "Te", "Zn", "Zn", "Zn", "Zn", "Zn", "Te", "Te", "Te", "Te", "Te", "Cd", "Cd", "Cd", "Cd", "Cd", "Te", "Te", "Te", "Te", "Te", "Zn", "Zn", "Zn", "Zn", "Zn", "Te", "Te", "Te", "Te", "Te", "Cd", "Cd", "Cd", "Cd", "Cd", "Te", "Te", "Te", "Te", "Te", "Zn", "Zn", "Zn", "Te", "Te", "Te", "Zn", "Te", "Te", "Te", "Ti", "Ti", "Ti", "Ti", "Ti", "Ti", "Ti", "Ti", "Ti", "Ga", "Ga", "Ga", "Ti", "Ti", "Ti", "Ga", "Ga", "Ga", "Ti", "Ti", "Ti", "Ti", "Ti", "Ti", "Ti", "Ti", "Ti", "Ga", "Ga", "Ga", "Ti", "Ti", "Ti", "Ga", "Ga", "Ga", "Ti", "Ti", "Ti", "Ti", "Ti", "Ti", "Ti", "Ti", "Ti", "Ga", "Ga", "Ga", "Ti", "Ti", "Ti", "Ga", "Ga", "Ga", "Ti", "Ti", "Ti", "Ti", "Ti", "Ti"], "cartesian_positions_angstrom": [[-7.069, 7.424, -18.354], [0.416, 7.528, -18.342], [-5.557, 3.082, -18.322], [0.557, 5.051, -17.322], [-1.029, 9.535, -17.293], [-7.084, 4.992, -17.228], [-2.112, 6.602, -17.058], [-3.717, 11.172, -17.04], [-0.696, 2.14, -16.996], [2.593, 8.272, -16.978], [-5.016, 8.293, -16.854], [-3.316, 3.753, -16.761], [-4.713, 5.838, -15.852], [1.095, 10.191, -15.682], [2.58, 5.883, -15.611], [-1.425, 11.818, -15.595], [-0.058, 7.391, -15.582], [-7.328, 7.326, -15.536], [-2.82, 8.833, -15.52], [-0.819, 4.674, -15.187], [-4.488, 13.34, -15.129], [-3.835, 10.869, -14.15], [-2.454, 6.561, -14.121], [-1.155, 2.24, -14.123], [1.94, 8.122, -13.808], [-6.467, 5.11, -13.838], [1.448, 4.614, -13.378], [-0.441, 10.707, -13.167], [-6.574, 6.935, -11.569], [-2.134, 2.185, -11.292], [2.175, 6.689, -11.153], [-0.205, 11.127, -10.308], [-4.177, 6.771, -10.294], [-4.207, 11.15, -10.243], [-0.361, 6.684, -10.213], [0.156, 2.219, -9.884], [-4.437, 8.935, -8.758], [-4.512, 4.628, -8.806], [-0.063, 8.836, -8.727], [-4.458, 13.2, -8.613], [-0.018, 4.632, -8.588], [-6.66, 4.457, -7.238], [2.267, 4.482, -7.242], [2.19, 8.932, -7.266], [-2.311, 4.453, -7.249], [-2.247, 8.95, -7.212], [-2.234, 11.169, -5.514], [-6.702, 6.702, -5.514], [2.234, 6.702, -5.514], [-2.234, 2.234, -5.514], [-2.234, 6.702, -5.514], [0.0, 11.169, -3.791], [-4.468, 6.702, -3.791], [-4.468, 11.169, -3.791], [0.0, 2.234, -3.791], [0.0, 6.702, -3.791], [-4.468, 4.468, -2.326], [-4.468, 8.936, -2.326], [0.0, 0.0, -2.326], [0.0, 4.468, -2.326], [0.0, 8.936, -2.326], [-6.702, 4.468, -0.862], [2.234, 4.468, -0.862], [2.234, 8.936, -0.862], [-2.234, 4.468, -0.862], [-2.234, 8.936, -0.862], [-2.234, 11.169, 0.862], [-6.702, 6.702, 0.862], [2.234, 6.702, 0.862], [-2.234, 2.234, 0.862], [-2.234, 6.702, 0.862], [0.0, 11.169, 2.586], [-4.468, 6.702, 2.586], [-4.468, 11.169, 2.586], [0.0, 2.234, 2.586], [0.0, 6.702, 2.586], [-4.468, 4.468, 4.05], [-4.468, 8.936, 4.05], [0.0, 0.0, 4.05], [0.0, 4.468, 4.05], [0.0, 8.936, 4.05], [-6.702, 4.468, 5.514], [2.234, 4.468, 5.514], [2.234, 8.936, 5.514], [-2.234, 4.468, 5.514], [-2.234, 8.936, 5.514], [-2.178, 11.151, 7.244], [-6.745, 6.699, 7.264], [2.163, 6.685, 7.248], [-2.152, 2.246, 7.283], [-2.236, 6.688, 7.272], [-4.468, 11.533, 8.814], [0.032, 11.066, 8.991], [-0.017, 6.881, 9.029], [-4.49, 6.977, 8.997], [0.028, 2.05, 9.098], [-4.729, 4.547, 9.547], [0.326, 4.476, 9.62], [-4.145, 10.232, 10.936], [1.67, 4.491, 12.184], [-5.815, 4.458, 12.209], [0.051, 8.972, 12.259], [-2.448, 10.464, 12.7], [-2.124, 3.211, 12.758], [3.678, 7.857, 12.79], [-3.607, 7.518, 12.811], [-4.973, 9.732, 13.689], [-3.657, 5.115, 13.939], [2.164, 9.712, 13.94], [-6.261, 6.804, 14.066], [1.156, 6.798, 14.098], [-4.769, 2.362, 14.162], [0.098, 3.945, 14.38], [-7.395, 3.96, 14.385], [-1.406, 8.358, 14.471], [0.044, 1.469, 15.406], [-1.406, 5.885, 15.433], [-2.91, 10.397, 15.452], [3.32, 7.489, 15.638], [-4.154, 7.525, 15.65], [-2.636, 3.056, 15.669], [2.296, 4.686, 15.813], [-5.272, 4.659, 15.94], [0.69, 9.104, 15.989], [-6.738, 6.68, 16.873], [0.748, 6.607, 16.899], [-0.765, 11.116, 16.951], [-1.92, 8.242, 17.205], [-3.401, 12.72, 17.162], [-0.416, 3.777, 17.176], [-3.058, 5.382, 17.408], [-4.543, 9.856, 17.429], [-1.565, 0.92, 17.41], [-4.499, 7.389, 18.452], [2.954, 7.391, 18.454], [-2.996, 2.918, 18.464], [1.834, 4.528, 18.696], [0.319, 8.982, 18.74], [-5.646, 4.543, 18.707], [-0.825, 6.124, 18.962], [-2.337, 10.586, 18.983], [0.662, 1.663, 18.954], [-2.268, 8.12, 20.014], [-3.756, 12.607, 19.992], [-0.771, 3.662, 20.0], [-4.923, 9.729, 20.257], [2.527, 9.726, 20.257], [-3.424, 5.262, 20.217], [-6.077, 6.867, 20.491], [1.378, 6.863, 20.5], [-4.589, 2.395, 20.484], [1.446, 4.402, 21.524], [-0.055, 8.875, 21.535], [-6.004, 4.41, 21.501], [-1.207, 5.982, 21.764], [-2.696, 10.474, 21.78], [0.278, 1.546, 21.769], [-3.882, 7.613, 22.034], [3.604, 7.606, 22.026], [-2.356, 3.109, 22.028], [-5.26, 9.612, 23.108], [2.165, 9.596, 23.114], [-3.76, 5.151, 22.998], [1.001, 6.734, 23.298], [-0.479, 11.228, 23.305], [-6.449, 6.778, 23.347]]}, "structure_relaxed_in_r2scan": {"lattice_angstrom": [[4.468, 8.936, 0.0], [-8.936, 4.468, 0.0], [5.491, 0.86, 41.895]], "species": ["Ti", "Ti", "Ti", "Ga", "Ga", "Ga", "Ti", "Ti", "Ti", "Ga", "Ga", "Ga", "Ti", "Ti", "Ti", "Ti", "Ti", "Ti", "Ti", "Ti", "Ti", "Te", "Te", "Te", "Te", "Te", "Te", "Cd", "Cd", "Cd", "Cd", "Te", "Te", "Te", "Te", "Te", "Zn", "Zn", "Zn", "Zn", "Zn", "Te", "Te", "Te", "Te", "Te", "Cd", "Cd", "Cd", "Cd", "Cd", "Te", "Te", "Te", "Te", "Te", "Zn", "Zn", "Zn", "Zn", "Zn", "Te", "Te", "Te", "Te", "Te", "Cd", "Cd", "Cd", "Cd", "Cd", "Te", "Te", "Te", "Te", "Te", "Zn", "Zn", "Zn", "Zn", "Zn", "Te", "Te", "Te", "Te", "Te", "Cd", "Cd", "Cd", "Cd", "Cd", "Te", "Te", "Te", "Te", "Te", "Zn", "Zn", "Zn", "Te", "Te", "Te", "Zn", "Te", "Te", "Te", "Ti", "Ti", "Ti", "Ti", "Ti", "Ti", "Ti", "Ti", "Ti", "Ga", "Ga", "Ga", "Ti", "Ti", "Ti", "Ga", "Ga", "Ga", "Ti", "Ti", "Ti", "Ti", "Ti", "Ti", "Ti", "Ti", "Ti", "Ga", "Ga", "Ga", "Ti", "Ti", "Ti", "Ga", "Ga", "Ga", "Ti", "Ti", "Ti", "Ti", "Ti", "Ti", "Ti", "Ti", "Ti", "Ga", "Ga", "Ga", "Ti", "Ti", "Ti", "Ga", "Ga", "Ga", "Ti", "Ti", "Ti", "Ti", "Ti", "Ti"], "cartesian_positions_angstrom": [[-7.135, 7.423, -18.332], [0.365, 7.507, -18.362], [-5.615, 3.038, -18.328], [0.481, 5.045, -17.306], [-1.063, 9.507, -17.314], [-7.123, 4.969, -17.25], [-2.118, 6.602, -17.056], [-3.747, 11.177, -17.047], [-0.712, 2.164, -17.032], [2.57, 8.253, -16.982], [-5.009, 8.291, -16.867], [-3.325, 3.752, -16.768], [-4.674, 5.848, -15.837], [1.068, 10.205, -15.714], [2.566, 5.837, -15.594], [-1.468, 11.76, -15.601], [-0.07, 7.403, -15.613], [-7.312, 7.322, -15.551], [-2.831, 8.861, -15.527], [-0.655, 4.772, -15.02], [-4.486, 13.356, -15.15], [-3.843, 10.88, -14.146], [-2.405, 6.616, -14.101], [-1.186, 2.27, -14.194], [1.914, 8.113, -13.864], [-6.448, 5.113, -13.889], [1.542, 4.559, -13.326], [-0.34, 10.718, -13.217], [-6.56, 6.867, -11.565], [-2.127, 2.233, -11.306], [2.191, 6.713, -11.14], [-0.207, 11.135, -10.34], [-4.153, 6.773, -10.298], [-4.192, 11.155, -10.253], [-0.353, 6.692, -10.237], [0.159, 2.213, -9.889], [-4.443, 8.937, -8.765], [-4.494, 4.647, -8.799], [-0.052, 8.834, -8.739], [-4.466, 13.192, -8.612], [-0.01, 4.656, -8.597], [-6.656, 4.457, -7.244], [2.27, 4.483, -7.245], [2.189, 8.93, -7.266], [-2.297, 4.454, -7.249], [-2.24, 8.95, -7.225], [-2.234, 11.169, -5.514], [-6.702, 6.702, -5.514], [2.234, 6.702, -5.514], [-2.234, 2.234, -5.514], [-2.234, 6.702, -5.514], [0.0, 11.169, -3.791], [-4.468, 6.702, -3.791], [-4.468, 11.169, -3.791], [0.0, 2.234, -3.791], [0.0, 6.702, -3.791], [-4.468, 4.468, -2.326], [-4.468, 8.936, -2.326], [0.0, 0.0, -2.326], [0.0, 4.468, -2.326], [0.0, 8.936, -2.326], [-6.702, 4.468, -0.862], [2.234, 4.468, -0.862], [2.234, 8.936, -0.862], [-2.234, 4.468, -0.862], [-2.234, 8.936, -0.862], [-2.234, 11.169, 0.862], [-6.702, 6.702, 0.862], [2.234, 6.702, 0.862], [-2.234, 2.234, 0.862], [-2.234, 6.702, 0.862], [0.0, 11.169, 2.586], [-4.468, 6.702, 2.586], [-4.468, 11.169, 2.586], [0.0, 2.234, 2.586], [0.0, 6.702, 2.586], [-4.468, 4.468, 4.05], [-4.468, 8.936, 4.05], [0.0, 0.0, 4.05], [0.0, 4.468, 4.05], [0.0, 8.936, 4.05], [-6.702, 4.468, 5.514], [2.234, 4.468, 5.514], [2.234, 8.936, 5.514], [-2.234, 4.468, 5.514], [-2.234, 8.936, 5.514], [-2.188, 11.148, 7.244], [-6.756, 6.701, 7.255], [2.156, 6.684, 7.241], [-2.163, 2.244, 7.271], [-2.242, 6.691, 7.256], [-4.474, 11.543, 8.828], [0.034, 11.066, 8.994], [-0.025, 6.895, 9.027], [-4.493, 6.999, 8.992], [0.019, 2.04, 9.097], [-4.704, 4.559, 9.481], [0.256, 4.477, 9.54], [-4.141, 10.207, 10.921], [1.608, 4.468, 12.269], [-5.868, 4.443, 12.232], [0.01, 8.979, 12.294], [-2.47, 10.44, 12.724], [-2.201, 3.194, 12.714], [3.609, 7.804, 12.778], [-3.69, 7.505, 12.813], [-4.961, 9.73, 13.691], [-3.663, 5.109, 13.914], [2.21, 9.732, 13.915], [-6.327, 6.745, 14.075], [1.096, 6.811, 14.096], [-4.796, 2.364, 14.153], [-0.013, 3.91, 14.385], [-7.48, 3.925, 14.372], [-1.485, 8.336, 14.467], [0.024, 1.452, 15.4], [-1.447, 5.881, 15.43], [-2.919, 10.395, 15.468], [3.296, 7.47, 15.639], [-4.18, 7.506, 15.66], [-2.648, 3.034, 15.654], [2.272, 4.682, 15.807], [-5.278, 4.662, 15.934], [0.704, 9.099, 15.967], [-6.724, 6.692, 16.863], [0.757, 6.613, 16.88], [-0.734, 11.121, 16.926], [-1.924, 8.237, 17.207], [-3.404, 12.716, 17.164], [-0.403, 3.774, 17.175], [-3.069, 5.38, 17.42], [-4.549, 9.853, 17.432], [-1.574, 0.918, 17.418], [-4.495, 7.389, 18.458], [2.957, 7.392, 18.455], [-2.992, 2.923, 18.462], [1.823, 4.529, 18.681], [0.296, 8.969, 18.737], [-5.656, 4.538, 18.709], [-0.8, 6.129, 18.96], [-2.303, 10.597, 18.974], [0.683, 1.667, 18.945], [-2.256, 8.127, 19.99], [-3.742, 12.605, 19.974], [-0.77, 3.659, 19.972], [-4.889, 9.736, 20.241], [2.553, 9.732, 20.242], [-3.43, 5.26, 20.224], [-6.045, 6.881, 20.512], [1.418, 6.884, 20.526], [-4.546, 2.402, 20.506], [1.457, 4.414, 21.525], [-0.034, 8.882, 21.55], [-5.982, 4.412, 21.497], [-1.164, 5.996, 21.789], [-2.624, 10.484, 21.789], [0.33, 1.558, 21.753], [-3.838, 7.623, 22.026], [3.645, 7.616, 22.021], [-2.314, 3.116, 22.027], [-5.228, 9.628, 23.074], [2.23, 9.608, 23.083], [-3.723, 5.159, 22.993], [0.995, 6.732, 23.321], [-0.446, 11.238, 23.32], [-6.408, 6.797, 23.341]]}}], "notes_on_the_results": {"notes": ["in cells 1 and 2 the two interfaces together are rich in the semiconductor's anions, as the search could choose among a face's endings and add atoms; a real contact with fewer to draw on could have another barrier", "the chemical potentials given are in the middle of the range that the two crystals allow; the search could add or remove atoms at those, as if from a reservoir, and the interface energy includes what that gained; had the two crystals been their only source, with pure elements left over, the same cells would give about 1.0 J/m², or less if those elements reacted in turn"]}, "run_times": ["structure search with the learned potential PET-MAD, 3 runs (152 to 214 atoms): 510 to 805 s each on 16 vCPUs (AMD EPYC).", "r²SCAN relaxation in our DFT code, 2 runs (166 to 214 atoms): 338 to 409 s each on 60 vCPUs (AMD EPYC).", "r²SCAN single point in our DFT code (214 atoms): 815 s on 60 vCPUs (AMD EPYC).", "r²SCAN single point in our DFT code (166 atoms): 231 s on 60 vCPUs (AMD EPYC)."]}